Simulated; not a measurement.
{"formula": "Y2Ga8Al", "space_group": "P4/mmm", "property": "Bader charges", "method": {"name": "r²SCAN, with Bader's analysis of the density", "program": "our DFT code", "known_error": "In our tests on over 100 crystals, our DFT code's and VASP's mean charges of an element differed by 0.01 e in the median, and by about 0.3 e at most, in perchlorates, where our DFT code's match a calculation with all the electrons."}, "notes": ["Sites are numbered by element in the order of the structure's list, and are given only where an element's atoms differ by 0.05 e or more.", "A Bader charge is not an oxidation state: in a salt it's usually smaller, and in an alloy it also counts how the atoms share the space.", "Our own script averages the atoms' charges, and gives any maximum of the density on a bond between two like atoms of a non-metal or metalloid to those atoms.", "Electrons between the atoms, as in an electride, count as an atom's unless the density has a maximum there."], "values": {"mean_charges_e": {"Y": 1.52, "Ga": -0.57, "Al": 1.51}, "charges_of_unlike_sites_e": {"Ga1": -0.52, "Ga2": -0.41, "Ga3": -0.67}, "mean_basin_volumes_Å3": {"Y": 15.4, "Ga": 21.6, "Al": 8.4}}, "structure": {"cell": {"a": 4.393, "c": 10.982}, "sites": [["Y", "2g", 0, 0, 0.3098], ["Ga", "2e", 0, 0.5, 0.5], ["Ga", "2h", 0.5, 0.5, 0.3111], ["Ga", "4i", 0, 0.5, 0.1263], ["Al", "1a", 0, 0, 0]], "relaxed_in": "r²SCAN", "starting_structure": "a calculated one from the Alexandria database"}, "ground_state": {"method": "r²SCAN", "program": "our DFT code", "energy_above_hull_meV_per_atom": 81, "magnetic_order": "none"}, "run_times": {"this_property": ["Our DFT code, r²SCAN single point with Bader charges (11 atoms, 384 k-points): 47 s on 4 vCPUs (AMD EPYC)."]}}